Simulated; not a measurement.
{"formula": "CuHg2GaTe4", "space_group": "I-42m", "property": "infrared spectrum", "method": {"name": "r²SCAN+rVV10, from the harmonic vibrations at Γ and the Born charges, with the response to a field in r²SCAN", "program": "dft", "known_error": "In our tests of r²SCAN on 200 measured infrared and Raman lines of 41 crystals, half of the frequencies were within 1.6% and nine in ten within 7%, soft ones worst, but no intensity was compared with a measurement."}, "notes": ["By symmetry, the optical modes are 2A1 + 2B1, seen in Raman spectra alone; 4B2 + 6E, seen in both Raman and infrared spectra; and A2, seen in neither.", "Only a few kinds of bond are examined in naming a mode's motion, so it may also stretch others.", "The lines are at their harmonic, transverse frequencies. Stability away from Γ wasn't calculated. Intensities are areas, averaged over directions and for a mole of the formula as it's written. A relative one has the largest as 100, and is null where symmetry forbids the line. Brackets give the direction of the field that is absorbed. Only the main shares of the kinetic energy are given.", "The remaining notes are on the crystal's structure and ground state.", "r²SCAN+rVV10 puts Cu's and Ag's filled d levels too high, so such a compound's gap is typically 0.6 to 1.1 eV too narrow, and can close."], "caution": "Some of these results are doubtful; see the notes after them.", "structure": {"cell": {"a": 6.214, "c": 12.686}, "sites": [["Cu", "2a", 0, 0, 0], ["Hg", "4d", 0, 0.5, 0.25], ["Ga", "2b", 0, 0, 0.5], ["Te", "8i", 0.245, 0.245, 0.1117]], "relaxed_in": "r²SCAN+rVV10", "starting_structure": "a calculated one, made by putting other elements into a structure from the Materials Project or the Crystallography Open Database and relaxing it with the learned potential PET-OMat"}, "values": {"infrared_active_lines": 10, "strongest_line_cm-1": null}, "ground_state": {"method": "r²SCAN+rVV10", "program": "dft", "energy_above_hull_meV_per_atom": 13, "magnetic_order": "none"}, "notes_on_the_results": {"notes": ["In r²SCAN+rVV10 the gap is only 0.08 eV, under our limit of 0.1 eV, below which the response to a field may not be converged. So the spectrum's numbers are only as calculated, and none but the number of lines counts as a value.", "The Born charges, as means over directions and each element's atoms, are 0.91 for Cu, 2.90 for Hg, 2.61 for Ga and −2.33 for Te. A line's dipole needn't follow from the mean Born charges, since their principal values run from −2.94 to −1.62 for Te.", "The highest longitudinal wave lies at 200 cm⁻¹.", "Spin–orbit coupling closes the gap in r²SCAN+rVV10, so these values, which leave it out, may be far off.", "The remaining notes are on the crystal's structure and ground state.", "Another structure of this formula, one from Alexandria in space group I-4, lies 13 meV per atom below the crystal."]}, "run_times": {"this_property": ["r²SCAN+rVV10 finite-difference Γ-point phonons with their ground state (8 atoms, 147 k-points): 79 s on 16 vCPUs (AMD EPYC).", "r²SCAN DFPT permittivity and Born charges with their ground state (8 atoms, 147 k-points, 245-point k-mesh for the density and further k-points of its own for the field's response): 97 s on 16 vCPUs (AMD EPYC).", "Together these used 47 vCPU-minutes."]}}